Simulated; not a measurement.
{"formula": "La2NTe", "space_group": "Cccm", "property": "band gap and magnetic moments under pressure", "method": {"name": "r²SCAN+rVV10, from cells of slightly less and more volume with the shape and atoms relaxed, at 0 K", "program": "dft", "known_error": "In our tests of r²SCAN on nine mostly stiff crystals without moments, the gap's dE/d ln V was on average 1.0 eV from the measured one and its dE/dP 7 meV per GPa, though a soft crystal's error per GPa can be many times that, and those tests say nothing of a magnet's slopes."}, "notes": ["The slopes leave out spin–orbit coupling, which can change them.", "The remaining notes are on the crystal's structure and ground state.", "r²SCAN+rVV10 can choose the wrong magnetic order, or give one to a crystal that really has none."], "caution": "Some of these results are doubtful; see the notes after them.", "structure": {"cell": {"a": 5.759, "b": 13.23, "c": 5.953}, "sites": [["La", "8l", 0.2154, 0.9022, 0], ["N", "4a", 0, 0, 0.25], ["Te", "4e", 0.25, 0.25, 0]], "relaxed_in": "r²SCAN+rVV10", "starting_structure": "a calculated one from the Alexandria database"}, "values": {"gap_slope_with_pressure_meV_per_GPa": 19.4, "gap_slope_with_log_volume_eV": -0.91, "least_direct_gap_slope_with_log_volume_eV": -2.11, "log_moment_slope_with_log_volume": 0.01, "hydrostatic_bulk_modulus_GPa": 46.8}, "ground_state": {"method": "r²SCAN+rVV10", "program": "dft", "energy_above_hull_meV_per_atom": 24, "band_gap_eV": 0.25, "band_gap_with_spin_orbit_eV": 0.25, "magnetic_order": "antiferromagnetic"}, "notes_on_the_results": {"notes": ["With 1% less and more volume (steps of 0.01 in ln V), and the shape and atoms relaxed, in the same magnetic order, the pressure changes by +0.48 and −0.46 GPa, which is a bulk modulus of 46.8 GPa. Each 1% of volume changes a by 0.41%, b by 0.37% and c by 0.22%.", "The r²SCAN+rVV10 gap changes by +9 meV when squeezed and by −9 meV when stretched, so dE/d ln V is −0.91 eV and dE/dP is 19.4 meV per GPa.", "The least direct gap changes by +22 meV when squeezed and by −21 meV when stretched, so its dE/d ln V is −2.11 eV and its dE/dP is 45.0 meV per GPa.", "The integral of the spin density's size, which is 0.23 μB per atom, changes by −0.01% when squeezed and by +0.01% when stretched, so d ln m/d ln V is 0.01.", "A slope of under 1 eV in the volume is within the method's error, so even its sign is unsure.", "The remaining notes are on the crystal's structure and ground state.", "The crystal lies 24 meV per atom above another structure of this formula, one built by analogy with a form of La₂BiN, in space group P4/nmm.", "In r²SCAN+rVV10, a gap as narrow as this crystal's is often half the real one, or less."]}, "run_times": {"this_property": ["r²SCAN+rVV10 relaxation in a fixed cell, 6 runs (16 atoms, 100 k-points, spin-polarised): from 15 s (1 step) to 55 s (3 steps) on 16 vCPUs (Intel Xeon), summing to 3.5 min.", "r²SCAN+rVV10 single point with band energies, 3 runs (16 atoms, 100 k-points, bands at 87 k-points, spin-polarised): 29 to 55 s each on 16 vCPUs, summing to 2.2 min.", "Together these used 92 vCPU-minutes."]}}